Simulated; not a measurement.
{"formula": "LaIrP", "space_group": "I4_1md", "property": "optical response and colour of a metal", "method": {"name": "r²SCAN", "program": "dft", "known_error": "In our tests on 21 metals, its reflectance near 633 nm missed the measured one by 4 percentage points in the median, but by 19 to 28 in copper, TiN and AuAl₂, and in an earlier test by 38 in VN."}, "notes": ["The spectrum is that of independent particles, without local fields or spin–orbit coupling. The free electrons' damping isn't calculated, but taken as 0.1 eV. The transitions between bands are smeared by 0.1 eV, and their lifetimes, which would smooth peaks and dips, are left out.", "A reflectance is a flat surface's at normal incidence, and the colour is that of its mirror reflection in daylight. They and ε are means over polarisations. The film is free-standing and has that mean ε, and the sunlight is AM1.5G. The sphere is far smaller than the wavelength, and a value for a range is a mean over photon energy. The dip is the lowest clear local minimum from 390 to 750 nm, and its place is only rough.", "r²SCAN misplaces the f levels of La, so the transitions from or to them are unreliable.", "The lowest plasmon is taken as the first energy at which ε₁ rises through zero with an ε₂ under 2, or under 5 if that zero is sharp. The strongest peak of energy loss can lie far higher. Over 8 eV ε₁ often grazes zero, so the plasmon can be many eV wide, and another zero could have counted. Its energy hasn't been tested against measurement.", "The remaining notes are on the crystal's structure and ground state.", "A real form can lie above another if it is made at high pressure or temperature. DFT can also misrank two forms, as r²SCAN puts rutile above anatase, and hcp Co above bcc."], "caution": "The crystal's structure or ground state is in some doubt; see the notes after the results.", "values": {"unscreened_plasma_energy_of_free_electrons_eV": 3.17, "least_unscreened_plasma_energy_over_polarisations_eV": 2.88, "polarisation_of_plasmon_and_onset": "across c", "lowest_plasmon_eV": 14.73, "interband_onset_eV": null, "reflectance_percent": {"450 nm": 44, "550 nm": 47, "633 nm": 46, "650 nm": 45}, "permittivity_at_633_nm": {"ε1": 7.9, "ε2": 16}, "dip_in_reflectance": {"wavelength_nm": 690, "reflectance_percent": 44}, "interband_ε2": {"0.5 eV": 23, "0.75 eV": 20, "1 eV": 21, "1.25 eV": 22, "1.5 eV": 20, "2 eV": 16, "3 eV": 12, "5 eV": 8.5}, "colour_CIELAB": {"L*": 74, "a*": -3, "b*": 3, "C*": 4}, "sunlight_absorbed_by_an_opaque_piece_percent": 51, "daylight_through_a_10_nm_film_percent": 27, "width_of_hyperbolic_range_eV": 0.0, "absorption_of_a_small_sphere_in_water_um2_per_um3": {"400 to 700 nm": 15, "700 to 1350 nm": 5.8}, "mean_interband_ε2_from_800_to_2500_nm": 21}, "structure": {"cell": {"a": 4.161, "c": 14.307}, "sites": [["La", "4a", 0, 0, 0], ["Ir", "4a", 0, 0, 0.4115], ["P", "4a", 0, 0, 0.5788]], "relaxed_in": "r²SCAN", "starting_structure": "a calculated one from the Materials Project"}, "ground_state": {"method": "r²SCAN", "program": "dft", "energy_above_hull_meV_per_atom": 36, "magnetic_order": "none"}, "notes_on_the_results": {"notes": ["The free electrons' plasma energy is 3.17 eV (3.3 across c and 2.9 along c). The plasmon is given for light polarised across c, where the crystal conducts best. That polarisation's ε₁ first rises through zero at 0.88 eV, but with an ε₂ of 16 that is too damped to count as a plasmon. The lowest zero that is sharp, or has little loss, is the plasmon at 14.73 eV.", "Up to 8 eV, the mean ε₂ of the transitions between bands has local peaks of 23 at 1.3 eV and 9.0 at 5.2 eV. For light polarised across c, the ε₂ of the transitions between bands is already over 1 at 0.3 eV, the lowest energy that is looked at, so no onset is given. A clear window, in which it stays under 1 just above the plasmon, is looked for only where the plasmon lies under 5 eV.", "At 633 nm, by axis, ε is 12 + 15i across c and −0.28 + 17i along c. Depending on the polarisation, it reflects 44% across c and 51% along c, a contrast of 7 points.", "The absorption of a small sphere of it in water has no strong, clear peak between 0.5 and 5 eV, but rises to 39 μm² per μm³ by 5 eV. The sphere's plasmon needs ε₁ near −3.5 and a small ε₂.", "From 1.33 eV to 2.00 eV, ε₁ is negative for one polarisation and positive for another, and that is the widest of several such stretches. But to count as hyperbolic it has to be larger in size than ε₂ in both, and no such range is 0.05 eV wide. Within that stretch it comes nearest at 1.60 eV, where ε is 6.2 + 14i across c and −7.5 + 22i along c.", "The remaining notes are on the crystal's structure and ground state.", "The crystal lies 36 meV per atom above another structure of this formula, one from Alexandria in space group P2_13."]}, "run_times": {"this_property": ["r²SCAN single point with independent-particle optics (6 atoms, 512 k-points, 70 empty bands): 15 min on 4 vCPUs (Intel Xeon)."]}}